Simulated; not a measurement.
{"formula": "NaTbSi2O6", "space_group": "P-1", "property": "band gap", "method": {"name": "HSE06, without phonons or spin–orbit coupling", "program": "our DFT code"}, "notes": ["Real 4f levels can lie within the gap, and absorb light below it.", "Coordinates of k are in the reciprocal axes of the conventional cell.", "The remaining notes are on the crystal's structure and ground state.", "Tb is calculated as trivalent, with its 4f electrons held in the core, so their moment and levels are left out. Its PAW file is pslibrary's, regenerated with an added f projector that was set by agreement with VASP."], "structure": {"cell": {"a": 5.488, "b": 9.358, "c": 9.696, "alpha": 117.31, "beta": 97.05, "gamma": 100.05}, "sites": [["Na", "1a", 0, 0, 0], ["Na", "2i", 0.1677, 0.6036, 0.9372], ["Tb", "1g", 0, 0.5, 0.5], ["Tb", "2i", 0.3204, 0.7773, 0.3652], ["Si", "2i", 0.1062, 0.1177, 0.3657], ["Si", "2i", 0.227, 0.24, 0.8755], ["Si", "2i", 0.3946, 0.3614, 0.2507], ["O", "2i", 0.0188, 0.3233, 0.8347], ["O", "2i", 0.0329, 0.7565, 0.5158], ["O", "2i", 0.1053, 0.0365, 0.7883], ["O", "2i", 0.2456, 0.2887, 0.0643], ["O", "2i", 0.2609, 0.2115, 0.2829], ["O", "2i", 0.2988, 0.0504, 0.4465], ["O", "2i", 0.3063, 0.6134, 0.7272], ["O", "2i", 0.3037, 0.5258, 0.3601], ["O", "2i", 0.4978, 0.284, 0.8412]], "relaxed_in": "r²SCAN", "starting_structure": "a calculated one from the Materials Project"}, "values": {"band_gap_eV": 6.0, "gap_type": "indirect", "valence_top_at": "zone-boundary point k = (0, 0.5, 0)", "conduction_bottom_at": "Γ", "least_direct_gap_eV": 6.05, "least_direct_gap_at": "Γ"}, "ground_state": {"method": "r²SCAN", "program": "our DFT code", "energy_above_hull_meV_per_atom": 1, "band_gap_eV": 4.92, "magnetic_order_without_4f_moments": "none"}, "notes_on_the_results": {"notes": ["The remaining notes are on the crystal's structure and ground state.", "Tb's filled 4f level can really lie above the anions' bands, and narrow the gap greatly. Tb₂O₃'s measured optical gap is 3.8 eV (quoted by Gillen et al., arXiv:1208.0503), while in our test HSE06 gave 5.1 with Tb's 4f shell frozen."], "on_the_method": {"known_error": "In our tests on crystals other than halides to which it gave 4 to 6 eV, HSE06 missed 14 measured band gaps by 0.4 eV on average, nearly always too narrow, and 28 edges of absorption by as much, either way."}}, "run_times": {"this_property": ["Our DFT code, HSE06 single point with band energies (30 atoms, 12 k-points, bands at 4 k-points): 3.0 min on 16 vCPUs (AMD EPYC)."]}}